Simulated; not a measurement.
{"formula": "Cu2CdSnSe4", "space_group": "I-42m", "property": "relaxed structure and ground state", "method": {"name": "PBE+D3", "program": "dft", "in_general": "The crystal is relaxed with density functional theory in a plane-wave PAW code, using PBE+D3, with spin. That is PBE, a GGA functional, with the D3(BJ) correction for dispersion forces. DFT starts from a learned potential's guess (PET-MAD or PET-OMat) where that lies near the starting structure, and from the starting structure too where the guess goes far. A few collinear magnetic orders are tried wherever a moment survives, and the relaxation keeps the starting symmetry unless such an order lowers it. All this is at 0 K, for perfectly ordered crystals, without zero-point energy, spin–orbit coupling or a Hubbard U."}, "values": {"volume_Å3_per_atom": 24.31, "density_g_per_cm3": 5.76, "formation_energy_eV_per_atom": -0.304, "band_gap_eV": 0.0, "magnetic_order": "none"}, "structure": {"cell": {"a": 5.834, "c": 11.426}, "sites": [["Cu", "4d", 0, 0.5, 0.25], ["Cd", "2a", 0, 0, 0], ["Sn", "2b", 0, 0, 0.5], ["Se", "8i", 0.2457, 0.2457, 0.3582]], "relaxed_in": "PBE+D3", "starting_structure": "a measured one from the Crystallography Open Database", "before_relaxation": {"space_group": "I-42m", "cell": {"a": 5.834, "c": 11.404}, "sites": [["Cu", "4d", 0, 0.5, 0.25], ["Cd", "2a", 0, 0, 0], ["Sn", "2b", 0, 0, 0.5], ["Se", "8i", 0.2379, 0.2379, 0.3624]]}}, "measured": ["Measured at an unlisted temperature: a = 5.834 Å and c = 11.404 Å (Olekseyuk et al., Journal of Alloys and Compounds 340, 141, 2002; COD 1531985). The relaxed volume is 0.2% larger. In the measured cell, the relaxed fractional coordinates put every atom within 0.08 Å of its measured place."], "notes_on_the_results": {"notes": ["Relaxed Cu₂CdSnSe₄: space group I-42m, 8 atoms in the primitive cell, 24.31 Å³ per atom, 5.76 g/cm³", "Neighbours: Cu has 4 Se at 2.41 Å [CuSe₄ tetrahedron, angles 105 to 118°]. Cd has 4 Se at 2.65 Å [CdSe₄ tetrahedron, angles 105 to 112°]. Sn has 4 Se at 2.59 Å [SnSe₄ tetrahedron, angles 103 to 113°]. Se has 2 Cu at 2.41 Å, 1 Sn at 2.59 Å and 1 Cd at 2.65 Å.", "Formation energy: −0.304 eV per atom, from fcc Cu (space group Fm-3m), hcp Cd (space group P6_3/mmc), white Sn (space group I4_1/amd; PBE+D3 puts this form 49 meV per atom lower than grey Sn) and trigonal Se (space group P3_121).", "Magnetism: no moments. No lower state came from starting with parallel spins.", "Band gap (PBE+D3): none, or under 0.05 eV, as the valence and conduction bands touch or nearly do. The density of states at the Fermi level, averaged over about 0.1 eV, is under 0.02 per eV per atom."]}, "run_times": {"this_calculation": ["PBE+D3 single point, 5 runs (8 atoms): from 6 s (200 k-points, light settings) to 19 s (200 k-points, spin-polarised, light settings) on 4 vCPUs, summing to 66 s.", "PBE+D3 relaxation (8 atoms, 200 k-points, 5 steps): 31 s on 4 vCPUs (Intel Xeon).", "PBE+D3 single point with band energies, 3 runs (8 atoms, 245 k-points): from 17 s (bands at 14 k-points) to 42 s (bands at 105 k-points) on 4 vCPUs (Intel Xeon), summing to 78 s.", "PBE+D3 single point with band energies (8 atoms, 245 k-points, bands at 336 k-points): 13 s on 16 vCPUs (AMD EPYC).", "s-dftd3, D3 dispersion energies at several volumes (8 atoms): 1 s on 4 vCPUs (AMD EPYC).", "Together these used 15 vCPU-minutes."]}}